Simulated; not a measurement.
{"formula": "Ti12SnBi3", "space_group": "Pmmm", "property": "relaxed structure and formation energy", "method": {"name": "r²SCAN", "program": "dft", "known_error": "On alloys and other crystals with few anions or none in our tests, it missed measured formation enthalpies by 0.05 eV per atom and volumes by 1.5% on average. Its competing phases and elements may have used any of our builds. Put on one zero, their energies agreed within 0.13 meV per atom in nine of ten, but about one magnetic run in fifty ended in another state."}, "notes": ["A learned potential took the relaxation's first steps, and DFT finished it. No distortion of lower symmetry was looked for, except any that an order of spins or orbitals brings, so the crystal may be unstable against one.", "The hull is built from a list of measured and predicted phases of these elements, in the same method. Most of those were relaxed by a learned potential and then loosely by DFT, which in a few left the potential's cell as it was.", "In our tests the cohesive energies of 22 transition metals missed by 0.4 eV per atom on average, and a compound carries its elements' errors in proportion.", "Without spin–orbit coupling, which lowers free atoms of Tl, Pb, Bi and Po, the cohesive energy is too high.", "The states at the Fermi level are averaged over about 0.1 eV.", "A label such as Ti1 counts that element's sites, in the structure's order.", "The formation energy is relative to ω-Ti (lower in r²SCAN than its usual form), grey Sn and rhombohedral Bi.", "Our list of phases has no other structure of this formula, so none was compared.", "r²SCAN puts grey tin, the reference for Sn, about 0.1 eV per atom too far below white tin, the metal (against the real difference in Mehl et al., arXiv:2010.07168). So a metal's formation energy can be about 0.1 eV too high for each Sn atom, as our fit to measured intermetallics also finds, with a wide scatter. That changes its energy above the hull only where elemental Sn is a competing phase.", "r²SCAN can give a metal moments that are too large, or that the real one lacks, and can choose the wrong order."], "values": {"formation_energy_eV_per_atom": -0.223, "energy_above_hull_meV_per_atom": 4, "cohesive_energy_eV_per_atom": 4.37, "band_gap_eV": 0.0, "states_at_fermi_level_per_eV_per_atom": 0.76, "unenhanced_sommerfeld_coefficient_mJ_per_K2_per_mol_of_atoms": 1.79, "density_g_per_cm3": 7.36, "volume_Å3_per_atom": 18.62, "magnetic_order": "ferromagnetic", "kind_of_order_is_decided_in_this_method": true, "net_moment_μB_per_formula_unit": 10.89, "formation_energy_with_spin_orbit_eV_per_atom": -0.199, "band_gap_with_spin_orbit_eV": 0.0, "states_at_fermi_level_with_spin_orbit_per_eV_per_atom": 0.73, "dimensions_of_bonding": 3, "is_polar": false, "nearest_neighbours_Å": {"Ti–Ti": 2.6, "Ti–Sn": 2.93, "Ti–Bi": 2.96}, "neighbours": {"Ti1 and Ti3": "10 Ti (2 at 2.60 to 2.71 and 8 at 3.22 to 3.25 Å), 2 Sn at 2.95 to 2.96 Å and 2 Bi at 2.97 Å", "Ti2 and Ti4": "10 Ti (2 at 2.64 to 2.67 and 8 at 3.24 to 3.28 Å) and 4 Bi at 2.96 to 2.97 Å", "Ti5": "10 Ti (2 at 2.62 to 2.68 and 8 at 3.22 to 3.28 Å), 1 Sn at 2.93 Å and 3 Bi (2 at 2.97 and 1 at 2.98 Å)", "Sn": "12 Ti (4 at 2.93, 4 at 2.95 and 4 at 2.96 Å) [icosahedron]", "Bi1 and Bi2": "12 Ti at 2.96 to 2.98 Å [icosahedron]"}, "lowest_mixture_of_other_formulas": [{"formula": "Ti3Bi", "space_group": "C2/m", "share_of_atoms": 0.75, "formation_energy_eV_per_atom": -0.189, "structure_is_from": "our own calculations"}, {"formula": "Ti3Sn", "space_group": "Pm-3n", "share_of_atoms": 0.25, "formation_energy_eV_per_atom": -0.344, "structure_is_by_analogy": true}], "energy_above_that_mixture_meV_per_atom": 4}, "structure": {"cell": {"a": 5.302, "b": 5.303, "c": 10.594}, "sites": [["Ti", "2m", 0, 0.2552, 0], ["Ti", "2n", 0, 0.2488, 0.5], ["Ti", "2s", 0.5, 0, 0.1233], ["Ti", "2s", 0.5, 0, 0.3751], ["Ti", "4x", 0.2529, 0.5, 0.2474], ["Sn", "1f", 0.5, 0.5, 0], ["Bi", "1h", 0.5, 0.5, 0.5], ["Bi", "2q", 0, 0, 0.2498]], "relaxed_in": "r²SCAN", "before_relaxation": {"source": "a guess, made by putting other elements into another crystal's structure, and relaxing or resizing it with learned potentials", "space_group": "Pmmm", "cell": {"a": 5.27, "b": 5.272, "c": 10.556}, "sites": [["Ti", "2m", 0, 0.2558, 0], ["Ti", "2n", 0, 0.2488, 0.5], ["Ti", "2s", 0.5, 0, 0.1217], ["Ti", "2s", 0.5, 0, 0.3741], ["Ti", "4x", 0.2524, 0.5, 0.2469], ["Sn", "1f", 0.5, 0.5, 0], ["Bi", "1h", 0.5, 0.5, 0.5], ["Bi", "2q", 0, 0, 0.2484]]}}, "notes_on_the_results": {"notes": ["The values with spin–orbit coupling rest on a further run, with no atom moved and the spins started along c. All the others leave it out. In our tests on four compounds of Pb, formation energies lay 0.12 eV per atom below measured enthalpies on average without the coupling, and 0.03 below with it. The coupling's change in the states at the Fermi level is only rough, above all near a band's edge, since its tetrahedra aren't corrected for the bands' curvature.", "The relaxed crystal is itself among the listed phases, one built by analogy with a form of Ti₁₂SnSb₃."]}, "run_times": {"relaxation_and_ground_state": ["The learned potential PET-MAD, first guess at the structure, which DFT may not use (16 atoms): 15 s on 4 vCPUs (AMD EPYC).", "r²SCAN single point, 2 runs (16 atoms): 20 s (144 k-points, light settings) and 28 s (36 k-points, spin-polarised) on 4 vCPUs (AMD EPYC).", "r²SCAN single point, 47 runs (spin-polarised): from 14 s (16 atoms, 144 k-points, light settings) to 2.3 min (32 atoms, 160 k-points) on 16 vCPUs (AMD EPYC), summing to 31 min.", "r²SCAN relaxation, 5 runs (spin-polarised): from 42 s (16 atoms, 144 k-points, 6 steps) to 2.9 min (32 atoms, 64 k-points, 5 steps) on 16 vCPUs (AMD EPYC), summing to 7.8 min.", "r²SCAN single point, 3 runs (16 atoms, 144 k-points, spin-polarised, light settings): 73 s to 4.4 min each on 16 vCPUs (AMD EPYC), summing to 9.3 min.", "r²SCAN single point with band energies (16 atoms, 320 k-points, bands at 162 k-points, spin-polarised): 65 s on 16 vCPUs (AMD EPYC).", "r²SCAN single point with density of states (16 atoms, 64 k-points, 512-point k-mesh for the density of states, spin-polarised): 30 s on 16 vCPUs (AMD EPYC).", "r²SCAN+SOC single point with density of states (16 atoms, 64 k-points, 512-point k-mesh for the density of states): 1.9 min on 16 vCPUs (AMD EPYC).", "Together these used 14 vCPU-hours."]}}